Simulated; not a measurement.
{"material": "amorphous Y₀.₆P₀.₄O₁.₉ on GaN", "family": "amorphous insulators on GaN and silicon carbide", "design": {"channel": "GaN", "host": "Y", "guest": "P", "share": 0.4, "nitrogen": 0}, "what": "one cell of amorphous Y₀.₆P₀.₄O₁.₉", "formula": "Y22O68P14", "method": "Quenched from the melt with the learned potential PET-MAD, which also gave the vibrations, and relaxed with its cell in r²SCAN (our DFT code). The gap with vibrations is from one snapshot, so its difference from the gap at rest is noisy. A gap is at Γ. It passes over one filled level for every 20 anions, and up to as many empty ones that are spread over fewer than ten atoms. The optical permittivity is from r²SCAN in VASP.", "check_against_measurements": {"summary": "Barriers for holes were compared with 18 photoemission values from three groups, mostly of simple oxides on GaN. A change of insulator within one group's values was 0.63 eV off, against 1.03 eV for predicting no change, but among the metal oxides alone it was hardly better than predicting no change. Barriers for electrons failed the same check (1.6 eV off, no better than no change), and oxynitrides, the interface's own dipole and the other properties are unchecked.", "properties": {"barrier for holes": {"bar": "missed, with an error in a change of 0.63 eV, where 0.5 was allowed and predicting no change gives 1.03", "least_change_taken_as_resolved": "0.65 eV"}}, "failed": {"barrier for electrons": "an error in a change of 1.63 eV, against a bar of 0.50 and 1.60 for predicting no change"}}, "known_limit": "Against 12 measured cases on GaN and SiC, ten of this method's conduction edges were within about 0.8 eV, as often high as low. MgO's was about 3 eV too low, and that of an oxide of Al and Ti 1.5 eV too high. So a change in the barrier for electrons between insulators was no better than predicting none.", "caveats": ["By our own rule, a cell is partly crystallised if its cations' strongest Bragg peak is over half a perfect crystal's. Glassy ones have 0.15 to 0.4 of it, and some lie between.", "The hybrid's gaps of these glasses can miss those of real films by about 2 eV either way. Silica's is 9.9 eV against a measured 8.9 (Afanas'ev and Stesmans, 2000), and MgO's barriers on GaN are 2.3 eV for holes and 0.1 for electrons, against a measured 1.2 and 2.8 (Supardan and colleagues, 2019)."], "quench_ps": 14.4, "partly_crystallised": false, "density_g_cm3": 3.941, "optical_permittivity_zz": 2.94, "gap_ev": {"r2scan": 5.068, "hse06": 6.121, "dielectric_dependent_pbe0": 7.716, "dielectric_dependent_pbe0_with_vibrations": 7.537}, "cations": {"P": {"anions_around": 4.0, "median_bond_angstrom": 1.543}, "Y": {"anions_around": 7.091, "median_bond_angstrom": 2.354}}, "largest_force_left_ev_angstrom": 0.028, "structure_from_learned_potential": {"lattice_angstrom": [[11.397, 0.0, 0.0], [0.0, 11.397, 0.0], [0.0, 0.0, 11.397]], "sites_fractional": [["O", 0.5174, 0.8047, 0.6229], ["P", 0.686, 0.0357, 0.4831], ["Y", 0.6852, 0.6078, 0.7557], ["O", 0.099, 0.8759, 0.5124], ["P", 0.4076, 0.8509, 0.1259], ["O", 0.0786, 0.4391, 0.3932], ["O", 0.5405, 0.5006, 0.2494], ["P", 0.8773, 0.2536, 0.1399], ["O", 0.0741, 0.619, 0.514], ["O", 0.666, 0.3497, 0.5766], ["Y", 0.4573, 0.0449, 0.358], ["O", 0.5037, 0.956, 0.8184], ["O", 0.0234, 0.8135, 0.2631], ["O", 0.6362, 0.2126, 0.873], ["Y", 0.1809, 0.5894, 0.7228], ["Y", 0.9789, 0.7379, 0.9118], ["O", 0.2317, 0.6033, 0.362], ["O", 0.8811, 0.9364, 0.6577], ["Y", 0.1882, 0.8086, 0.3612], ["O", 0.5078, 0.3378, 0.0532], ["O", 0.6947, 0.5688, 0.1057], ["Y", 0.3227, 0.3128, 0.5706], ["O", 0.3543, 0.1827, 0.0965], ["O", 0.0359, 0.4611, 0.7651], ["O", 0.8423, 0.3116, 0.4161], ["O", 0.0497, 0.7282, 0.7357], ["O", 0.8288, 0.884, 0.1703], ["O", 0.3374, 0.3735, 0.1929], ["O", 0.9152, 0.1546, 0.6287], ["O", 0.6036, 0.4755, 0.8636], ["Y", 0.4197, 0.4433, 0.868], ["Y", 0.6876, 0.9018, 0.7695], ["Y", 0.5064, 0.0835, 0.9499], ["O", 0.66, 0.9802, 0.0118], ["O", 0.9876, 0.3288, 0.1439], ["O", 0.1363, 0.1849, 0.2767], ["O", 0.615, 0.9288, 0.4381], ["Y", 0.6583, 0.3222, 0.3468], ["O", 0.011, 0.8887, 0.0531], ["Y", 0.8924, 0.5002, 0.4452], ["O", 0.4984, 0.7594, 0.0846], ["O", 0.2365, 0.4803, 0.5441], ["O", 0.3605, 0.7773, 0.4696], ["O", 0.3848, 0.2341, 0.862], ["O", 0.3872, 0.979, 0.5443], ["Y", 0.4239, 0.7817, 0.8586], ["P", 0.9053, 0.4759, 0.7675], ["O", 0.3213, 0.1924, 0.4089], ["Y", 0.1892, 0.9867, 0.6339], ["Y", 0.6575, 0.733, 0.4783], ["P", 0.2206, 0.5555, 0.015], ["O", 0.3203, 0.7818, 0.2055], ["Y", 0.3652, 0.5806, 0.2156], ["Y", 0.6931, 0.7769, 0.0534], ["O", 0.6208, 0.1407, 0.4237], ["P", 0.2083, 0.1251, 0.3714], ["O", 0.1544, 0.6341, 0.9286], ["O", 0.0503, 0.0292, 0.7593], ["Y", 0.8434, 0.0164, 0.014], ["Y", 0.7355, 0.2242, 0.7161], ["O", 0.355, 0.587, 0.0178], ["O", 0.4706, 0.392, 0.6722], ["O", 0.7385, 0.5055, 0.3211], ["O", 0.8634, 0.577, 0.8515], ["Y", 0.9454, 0.7715, 0.5808], ["P", 0.5554, 0.4263, 0.5724], ["O", 0.8563, 0.511, 0.6446], ["O", 0.3074, 0.8329, 0.6827], ["P", 0.4293, 0.2826, 0.1491], ["O", 0.8366, 0.6807, 0.4505], ["O", 0.3597, 0.6068, 0.7842], ["Y", 0.943, 0.1605, 0.4083], ["P", 0.6561, 0.5713, 0.2341], ["O", 0.7618, 0.3188, 0.1733], ["P", 0.1558, 0.5328, 0.4478], ["P", 0.398, 0.8462, 0.5789], ["P", 0.2597, 0.2392, 0.8111], ["O", 0.3541, 0.9018, 0.0132], ["O", 0.8351, 0.3672, 0.8099], ["O", 0.6738, 0.0536, 0.6165], ["O", 0.8207, 0.8431, 0.9092], ["P", 0.9476, 0.8187, 0.1537], ["O", 0.4878, 0.3891, 0.4609], ["O", 0.5075, 0.2287, 0.2458], ["Y", 0.1716, 0.2826, 0.0933], ["O", 0.8111, 0.0274, 0.4402], ["O", 0.1789, 0.5617, 0.1406], ["O", 0.9149, 0.6983, 0.1013], ["O", 0.6107, 0.7401, 0.8678], ["P", 0.9269, 0.0486, 0.7132], ["O", 0.6389, 0.6982, 0.276], ["O", 0.4657, 0.949, 0.1974], ["O", 0.13, 0.121, 0.4825], ["O", 0.2538, 0.3645, 0.7532], ["O", 0.5914, 0.5564, 0.5754], ["O", 0.8904, 0.1404, 0.2127], ["O", 0.2207, 0.4272, 0.9719], ["Y", 0.6966, 0.3623, 0.9798], ["O", 0.2529, 0.003, 0.3343], ["O", 0.8367, 0.0744, 0.8138], ["O", 0.1688, 0.2096, 0.9032], ["O", 0.7436, 0.7574, 0.6502], ["O", 0.8529, 0.2169, 0.0116], ["O", 0.2595, 0.1628, 0.6968]]}, "structure_after_r2scan": {"lattice_angstrom": [[11.433, -0.137, 0.309], [-0.137, 11.218, 0.289], [0.309, 0.289, 11.442]], "sites_fractional": [["O", 0.5048, 0.7962, 0.6232], ["P", 0.6743, 0.0409, 0.4847], ["Y", 0.69, 0.613, 0.7607], ["O", 0.0871, 0.8796, 0.5088], ["P", 0.4059, 0.8483, 0.1326], ["O", 0.0598, 0.4475, 0.423], ["O", 0.5392, 0.502, 0.2463], ["P", 0.8794, 0.2521, 0.1311], ["O", 0.1026, 0.638, 0.5217], ["O", 0.6882, 0.3703, 0.561], ["Y", 0.4503, 0.043, 0.3587], ["O", 0.5065, 0.9523, 0.8177], ["O", 0.0268, 0.8326, 0.2574], ["O", 0.6349, 0.2098, 0.8756], ["Y", 0.1936, 0.6119, 0.7138], ["Y", 0.984, 0.7379, 0.9149], ["O", 0.232, 0.5892, 0.3553], ["O", 0.8875, 0.9454, 0.6509], ["Y", 0.1783, 0.8018, 0.3672], ["O", 0.5076, 0.3375, 0.049], ["O", 0.7024, 0.5842, 0.111], ["Y", 0.3298, 0.3037, 0.577], ["O", 0.3529, 0.1768, 0.1058], ["O", 0.0425, 0.4765, 0.7637], ["O", 0.8384, 0.3067, 0.3958], ["O", 0.0604, 0.7594, 0.7356], ["O", 0.8311, 0.8756, 0.1615], ["O", 0.3377, 0.3716, 0.1909], ["O", 0.9036, 0.1698, 0.6181], ["O", 0.6066, 0.4688, 0.8581], ["Y", 0.422, 0.4293, 0.8611], ["Y", 0.6901, 0.9077, 0.7745], ["Y", 0.5014, 0.0704, 0.9545], ["O", 0.6624, 0.9754, 0.006], ["O", 0.9906, 0.3291, 0.132], ["O", 0.1356, 0.1884, 0.2877], ["O", 0.6043, 0.9332, 0.4413], ["Y", 0.6566, 0.3215, 0.3352], ["O", 0.0138, 0.8994, 0.0405], ["Y", 0.8707, 0.4911, 0.4537], ["O", 0.4933, 0.7478, 0.1108], ["O", 0.2351, 0.4694, 0.5474], ["O", 0.3498, 0.7732, 0.4741], ["O", 0.3859, 0.2153, 0.8673], ["O", 0.3767, 0.974, 0.5489], ["Y", 0.424, 0.7714, 0.8535], ["P", 0.9119, 0.4847, 0.768], ["O", 0.3187, 0.1954, 0.4136], ["Y", 0.1671, 0.9645, 0.6469], ["Y", 0.6594, 0.7396, 0.4786], ["P", 0.228, 0.5576, 0.0054], ["O", 0.3068, 0.7838, 0.2095], ["Y", 0.3657, 0.5814, 0.2052], ["Y", 0.6873, 0.7816, 0.0548], ["O", 0.6066, 0.1472, 0.4309], ["P", 0.2056, 0.1263, 0.3827], ["O", 0.1643, 0.6392, 0.9191], ["O", 0.0362, 0.0541, 0.7589], ["Y", 0.8497, 0.016, 0.0029], ["Y", 0.7239, 0.2297, 0.7101], ["O", 0.3606, 0.5979, 0.0037], ["O", 0.4927, 0.3663, 0.6747], ["O", 0.7326, 0.5079, 0.3226], ["O", 0.8648, 0.5748, 0.859], ["Y", 0.9389, 0.767, 0.5859], ["P", 0.567, 0.4287, 0.5714], ["O", 0.8697, 0.5398, 0.6494], ["O", 0.2963, 0.8148, 0.6885], ["P", 0.4278, 0.2794, 0.1494], ["O", 0.8377, 0.6804, 0.452], ["O", 0.3689, 0.594, 0.7722], ["Y", 0.9434, 0.1609, 0.4014], ["P", 0.6544, 0.5778, 0.2379], ["O", 0.764, 0.3185, 0.1626], ["P", 0.1565, 0.5312, 0.458], ["P", 0.3887, 0.8385, 0.5803], ["P", 0.2627, 0.2174, 0.8184], ["O", 0.3677, 0.8955, 0.0129], ["O", 0.8383, 0.3685, 0.7962], ["O", 0.6652, 0.0552, 0.6177], ["O", 0.8249, 0.8383, 0.9067], ["P", 0.9564, 0.8227, 0.1496], ["O", 0.4985, 0.3955, 0.4654], ["O", 0.5053, 0.2264, 0.2446], ["Y", 0.1747, 0.2791, 0.0957], ["O", 0.7988, 0.0336, 0.4361], ["O", 0.1828, 0.5567, 0.1314], ["O", 0.9436, 0.696, 0.1082], ["O", 0.6085, 0.7381, 0.8736], ["P", 0.9188, 0.0618, 0.7049], ["O", 0.637, 0.7023, 0.284], ["O", 0.4625, 0.9504, 0.1954], ["O", 0.1245, 0.1192, 0.4945], ["O", 0.2614, 0.3447, 0.7554], ["O", 0.5918, 0.562, 0.5842], ["O", 0.8899, 0.1365, 0.2064], ["O", 0.2312, 0.4281, 0.9655], ["Y", 0.699, 0.3545, 0.9728], ["O", 0.2505, 0.0055, 0.3428], ["O", 0.8207, 0.0771, 0.8041], ["O", 0.1711, 0.1942, 0.9183], ["O", 0.7392, 0.7698, 0.6469], ["O", 0.8579, 0.2182, 0.0041], ["O", 0.2621, 0.1379, 0.7109]]}, "run_times": ["r²SCAN and HSE06 on the channel's crystal in our DFT code (4 atoms): 11 s on 16 vCPUs (Intel Xeon).", "melt, quench and vibrations of the glass with PET-MAD, 6 runs (104 atoms): 1,890 to 2,633 s each on 4 vCPUs (AMD EPYC).", "r²SCAN relaxation of the glass in our DFT code, 6 runs (104 atoms): 141 to 347 s each on 16 vCPUs (AMD EPYC, Intel Xeon).", "levels of the glass in our DFT code, once with HSE06 and twice with dielectric-dependent PBE0, 6 runs (104 atoms): 183 to 404 s each on 16 vCPUs (AMD EPYC, Intel Xeon).", "melt and quench of the insulator on the channel with PET-MAD, 10 runs (287 atoms): 1,027 to 2,068 s each on 16 vCPUs (AMD EPYC).", "r²SCAN relaxation of the stack in our DFT code, 10 runs (377 atoms): 398 to 692 s each on 16 vCPUs (AMD EPYC, Intel Xeon)."]}